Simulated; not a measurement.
{"formula": "CoPS3", "space_group": "C2/m", "property": "sound speeds, the Debye temperature, and rough estimates of the thermal conductivity", "method": {"name": "Christoffel's equation for sound, starting from the crystal as relaxed in r²SCAN+D4", "program": "dft", "run_in": "r²SCAN+D4", "by_quantity": ["Debye temperature, longitudinal speed of sound, transverse speed of sound: r²SCAN+D4, from the elastic constants"], "in_general": "The elastic constants, from strained cells in the ground state's own method, give the speeds and the Debye temperature. Cahill's model gives the conductivity of a glass, and Slack's formula a rough one for the crystal, with no scattering calculated and the anharmonicity guessed from Poisson's ratio. In our test on 51 measured crystals, with r²SCAN's elastic constants, Slack's was typically off by a factor of 2.6, either way. The ground state's own program gives the stresses. Our own scripts fit the elastic constants to them, and apply the published formulas."}, "values": {"longitudinal_sound_speed_of_a_polycrystal_in_km/s": 4.53, "shear_sound_speed_of_a_polycrystal_in_km/s": 2.63, "Debye_mean_of_the_sound_speeds_in_km/s": 2.53, "highest_sound_speed_in_any_direction_in_km/s": 6.62, "lowest_sound_speed_in_any_direction_in_km/s": 1.5, "acoustic_impedance_of_a_polycrystal_in_MRayl": 14.7, "Debye_temperature_from_the_elastic_constants_in_K": 282, "least_lattice_thermal_conductivity_at_300_K_by_Cahill's_model_in_W/(m_K)": 0.71, "lattice_thermal_conductivity_at_300_K_by_Slack's_formula_in_W/(m_K)": 2.3}, "structure": {"cell": {"a": 5.871, "b": 10.209, "c": 6.641, "beta": 107.4}, "sites": [["Co", "4g", 0, 0.1689, 0], ["P", "4i", 0.4418, 0, 0.8287], ["S", "4i", 0.2429, 0, 0.2399], ["S", "8j", 0.2495, 0.1688, 0.758]], "relaxed_in": "r²SCAN+D4", "starting_structure": "a calculated one from the Materials Project"}, "notes_on_the_results": {"notes": ["Sound, from the elastic constants by the DFT code's r²SCAN+D4: in a polycrystal 4.53 km/s lengthwise and 2.63 in shear, from a bulk modulus of 36.9 GPa, a shear modulus of 22.4 GPa and a density of 3.25 g/cm³. Its acoustic impedance is 14.7 MRayl.", "The three waves' speeds in km/s are 6.46, 3.80 and 1.64 along a; 6.62, 3.81 and 1.50 along b; 3.21, 2.38 and 1.91 along c. Over all directions they range from 1.50 to 6.62.", "Debye temperature: 282 K, from a mean speed of 2.53 km/s, which is over the single crystal's directions and weights the slowest waves most.", "Cahill's model gives 0.71 W/(m K) at 300 K for the conductivity that its lattice would have as a glass, which is roughly the least that it could have.", "Slack's formula gives 2.3 W/(m K) at 300 K, for 10 atoms in the primitive cell and a Grüneisen parameter of 1.49, which is only guessed from Poisson's ratio, 0.25. No scattering of phonons was calculated.", "A scan of these strained cells with the program dftd4 found no sharp step in D4."]}, "run_times": {"this_calculation": ["r²SCAN+D4 relaxation in a fixed cell for the elastic constants, 9 runs (20 atoms, 147 k-points, spin-polarised): from 41 s to 2.8 min (both of those: 5 steps) on 16 vCPUs, summing to 17 min.", "r²SCAN+D4 single point for the elastic constants (20 atoms, 147 k-points, spin-polarised): 20 s on 16 vCPUs (AMD EPYC).", "dftd4, D4 dispersion coefficients under strain (20 atoms): 2 s on 4 vCPUs (AMD EPYC).", "Together these used 4.7 vCPU-hours."]}}